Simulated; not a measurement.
{"formula": "Y6InP2Se3", "space_group": "C2/m", "property": "orbital make-up of the electronic states", "method": {"name": "r²SCAN, with Löwdin's projections of the states", "program": "our DFT code", "known_error": "In our tests on 61 crystals, our DFT code and VASP agreed within 0.05 eV on a centre and 1 point on a share nine times in ten, but another choice of orbitals often changes a share by 10 to 60% of itself, and typically moves a centre by 0.1 eV, or by 0.3 for an early metal's d and 0.7 for a metal's p."}, "notes": ["Our DFT code projects the states on free atoms' orbitals, made orthogonal by Löwdin's method, and our own script averages over energy, so counts and shares are approximate.", "A shell's centre is the mean energy of the middle 80% of its filled states, over all its element's atoms, and its marks are the means around their 10% and 90% points. Its count includes its share of the bonds, so a formally empty shell has one too.", "Energies are from the Fermi level, and states are counted down to −17 eV. A shell may have gaps between its marks, so its centre is a mean and needn't be a level. Weight in a distant band can pull a mark far out, and the centre too.", "Densities of states are of both spins, and are converged to about 5%, except beside narrow peaks and in dips. Those at the Fermi level are averaged over about 0.1 eV, so beside a steep edge they take in its tail.", "The rest of the states lies in shells that aren't named, such as most elements' outer s, or in no orbital, as between the atoms. Most metals' empty p shells aren't projected on, so their neighbours' counts and shares take in part of that weight.", "The d shell of Y is wide enough to take in part of the neighbours' states, so its weight in the filled states and at the Fermi level can be too high.", "These states are calculated without spin–orbit coupling, which would split In 5p and Se 4p."], "values": {"filled_shells": {"Y 4d": {"electrons_per_atom": 2.0, "centre_eV": null, "lower_mark_eV": null, "upper_mark_eV": -0.6}, "In 5s": {"electrons_per_atom": 1.2, "centre_eV": -5.58, "lower_mark_eV": -6.5, "upper_mark_eV": -4.2}, "In 5p": {"electrons_per_atom": 2.5, "centre_eV": -1.23, "lower_mark_eV": -4.2, "upper_mark_eV": -0.5}, "P 3p": {"electrons_per_atom": 4.0, "centre_eV": -3.27, "lower_mark_eV": -4.4, "upper_mark_eV": -2.6}, "Se 4p": {"electrons_per_atom": 4.7, "centre_eV": -4.62, "lower_mark_eV": -5.6, "upper_mark_eV": -3.5}}, "states_at_the_fermi_level_per_eV_per_atom": 0.3, "mean_states_per_eV_per_atom_in_ranges_from_the_fermi_level": {"−1.5 to 0 eV": 0.37, "−0.3 to 0 eV": 0.25, "0 to 0.3 eV": 0.32, "0 to 1.5 eV": 0.45}, "shares_at_the_fermi_level_percent": {"Y 4d": 74, "In 5p": 11, "Se 4p": 6, "P 3p": 3, "the rest": 5}, "states_at_the_fermi_level_per_eV_per_atom_of_its_element": {"Y 4d": 0.44, "In 5s": 0.005, "In 5p": 0.4, "P 3p": 0.056, "Se 4p": 0.068}}, "structure": {"cell": {"a": 18.016, "b": 4.043, "c": 8.366, "beta": 103.64}, "sites": [["Y", "4i", 0.1691, 0, 0.1007], ["Y", "4i", 0.1726, 0, 0.5717], ["Y", "4i", 0.495, 0, 0.739], ["In", "2a", 0, 0, 0], ["P", "4i", 0.3315, 0, 0.6624], ["Se", "2c", 0, 0, 0.5], ["Se", "4i", 0.3329, 0, 0.1695]], "relaxed_in": "r²SCAN", "starting_structure": "a calculated one from the Alexandria database"}, "ground_state": {"method": "r²SCAN", "program": "our DFT code", "energy_above_hull_meV_per_atom": 57, "magnetic_order": "none"}, "notes_on_the_results": {"notes": ["Part of Y 4d lies far down, among the s bands, which pull its lower mark down to −9.0 eV, and can pull its centre too, which comes out at −3.22 eV, so neither is given as a value.", "Within 1.5 eV of the Fermi level the density of states, per eV and atom and averaged over about 0.1 eV, is highest (0.70) at the upper end of that range. Within 1.5 eV of the Fermi level it is lowest (0.13) at the lower end of that range."]}, "run_times": {"this_property": ["Our DFT code, r²SCAN single point with density of states (12 atoms, 405 k-points, 2,312-point k-mesh for the density of states): 95 s on 16 vCPUs (AMD EPYC)."]}}